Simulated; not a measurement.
{"formula": "Cr2Ti3Sn(PO4)6", "space_group": "P1", "property": "orbital make-up of the electronic states", "method": {"name": "r²SCAN+U (U = 1 eV on Cr and 1.4 eV on Ti), with Löwdin's projections of the states", "program": "our DFT code", "known_error": "In our tests on eleven compounds of Cr to Ni, VASP's U, which acts on other orbitals than our DFT code's, gave the d states 1 to 9 points more of the valence edge, in one made the lowest empty state another band's, and moved the d states' centre up by up to 0.4 eV and the anion's p down by up to 0.6 in the five where those were compared, while another choice of orbitals often changes a share by 10 to 60% of itself."}, "notes": ["Our DFT code projects the states on free atoms' orbitals, made orthogonal by Löwdin's method, and our own script averages over energy, so counts and shares are approximate.", "A shell's centre is the mean energy of the middle 80% of its filled states, over all its element's atoms, and its marks are the means around their 10% and 90% points. Its count includes its share of the bonds, so a formally empty shell has one too.", "Energies are from the valence-band top, and states are counted down to −12 eV, or −17 for Sn 5s. A shell may have gaps between its marks, so its centre is a mean and needn't be a level. Weight in a distant band can pull a mark far out, and the centre too.", "The U lowers the filled states of the shell that it acts on and raises the empty ones, so these figures depend on its size.", "The shares of the highest filled and the lowest empty state are means over any states that are degenerate with them. Those within 0.3 eV can differ, since a flatter band nearby can outweigh that state.", "The rest of the states lies in shells that aren't named, such as most elements' outer s, or in no orbital, as between the atoms. Most metals' empty p shells aren't projected on, so their neighbours' counts and shares take in part of that weight.", "These states are calculated without spin–orbit coupling, which would split Sn 5p.", "The remaining notes are on the crystal's structure and ground state.", "In our tests on oxides, the gap in r²SCAN with a U missed measured ones by 0.5 eV on average, and was about as often too wide as too narrow.", "r²SCAN+U can choose the wrong magnetic order, or give one to a crystal that really has none.", "With a U, an order of the d orbitals can distort a crystal far more than it really does."], "caution": "Some of these results are doubtful; see the notes after them.", "values": {"filled_shells": {"Cr 3d": {"electrons_per_atom": 4.3, "centre_eV": -2.16, "lower_mark_eV": -5.9, "upper_mark_eV": -0.6}, "Ti 3d": {"electrons_per_atom": 2.0, "centre_eV": -4.59, "lower_mark_eV": -9.0, "upper_mark_eV": 0.0}, "Sn 5s": {"electrons_per_atom": 0.6, "centre_eV": -11.08, "lower_mark_eV": -12.3, "upper_mark_eV": -6.3}, "Sn 5p": {"electrons_per_atom": 0.9, "centre_eV": -8.53, "lower_mark_eV": -11.1, "upper_mark_eV": -5.3}, "P 3p": {"electrons_per_atom": 1.0, "centre_eV": -7.82, "lower_mark_eV": -9.1, "upper_mark_eV": -5.1}, "O 2p": {"electrons_per_atom": 5.0, "centre_eV": -5.56, "lower_mark_eV": -9.0, "upper_mark_eV": -3.3}}, "shares_within_0.3_eV_of_the_valence_band_top_percent": {"Ti 3d": 82, "O 2p": 11, "Cr 3d": 1, "P 3p": 1, "the rest": 4}, "shares_within_0.3_eV_of_the_conduction_band_bottom_percent": {"Ti 3d": 80, "O 2p": 13, "P 3p": 2, "Cr 3d": 2, "the rest": 4}, "shares_of_the_highest_filled_state_percent": {"Ti 3d": 81, "O 2p": 13, "Cr 3d": 2, "P 3p": 1, "the rest": 3}, "shares_of_the_lowest_empty_state_percent": {"Ti 3d": 82, "O 2p": 12, "P 3p": 1, "Cr 3d": 1, "the rest": 4}}, "structure": {"cell": {"a": 8.489, "b": 8.494, "c": 8.68, "alpha": 118.42, "beta": 91.64, "gamma": 118.94}, "sites": [["Cr", "1a", 0, 0, 0], ["Cr", "1a", 0.4937, 0.0066, 0.5053], ["Ti", "1a", 0.135, 0.7203, 0.8604], ["Ti", "1a", 0.3477, 0.3009, 0.6514], ["Ti", "1a", 0.6381, 0.7241, 0.3629], ["Sn", "1a", 0.8492, 0.2954, 0.147], ["P", "1a", 0.043, 0.8103, 0.2606], ["P", "1a", 0.2431, 0.5229, 0.4688], ["P", "1a", 0.443, 0.2208, 0.9635], ["P", "1a", 0.5438, 0.7983, 0.0387], ["P", "1a", 0.7325, 0.4901, 0.5411], ["P", "1a", 0.9487, 0.2179, 0.7571], ["O", "1a", 0.0115, 0.5929, 0.2004], ["O", "1a", 0.055, 0.8402, 0.098], ["O", "1a", 0.0839, 0.3389, 0.2765], ["O", "1a", 0.1089, 0.2017, 0.6901], ["O", "1a", 0.1752, 0.6312, 0.6168], ["O", "1a", 0.2389, 0.9857, 0.4216], ["O", "1a", 0.2505, 0.0406, 0.9478], ["O", "1a", 0.3091, 0.4056, 0.5149], ["O", "1a", 0.3928, 0.8322, 0.999], ["O", "1a", 0.4021, 0.6976, 0.4482], ["O", "1a", 0.417, 0.1903, 0.7728], ["O", "1a", 0.4899, 0.4357, 0.12], ["O", "1a", 0.4982, 0.5787, 0.878], ["O", "1a", 0.5626, 0.826, 0.2261], ["O", "1a", 0.5741, 0.3152, 0.5657], ["O", "1a", 0.6026, 0.1865, 0.9847], ["O", "1a", 0.6646, 0.6052, 0.5002], ["O", "1a", 0.7442, 0.9724, 0.0525], ["O", "1a", 0.7542, 0.0437, 0.5989], ["O", "1a", 0.7826, 0.3611, 0.3805], ["O", "1a", 0.888, 0.8314, 0.3259], ["O", "1a", 0.8967, 0.6616, 0.7264], ["O", "1a", 0.9445, 0.18, 0.9175], ["O", "1a", 0.9879, 0.4379, 0.8302]], "relaxed_in": "r²SCAN+U (U = 1 eV on Cr and 1.4 eV on Ti)", "starting_structure": "a calculated one from the Materials Project"}, "ground_state": {"method": "r²SCAN+U", "program": "our DFT code", "energy_above_hull_meV_per_atom": 58, "magnetic_order": "ferrimagnetic", "kind_of_order_is_decided_in_this_method": false}, "notes_on_the_results": {"notes": ["What a shell has below the lowest energy that is counted, as in the 2s bands of N, O and F, is left out, so its count can be short. That limit may run through a band here, so the marks and centres of Sn 5p may depend on it.", "The remaining notes are on the crystal's structure and ground state.", "The crystal's relaxation began in space group R3 with 36 atoms in the primitive cell, and didn't keep that symmetry.", "The magnetic order is undecided, since the lowest states are too close to rank with confidence.", "The electrons with a U may settle in several states, and this is the lowest that a search found in this cell."]}, "run_times": {"this_property": ["Our DFT code, r²SCAN+U single point with density of states (36 atoms, 100 k-points, 576-point k-mesh for the density of states, spin-polarised): 14 min on 16 vCPUs (AMD EPYC)."]}}